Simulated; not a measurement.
{"material": "amorphous SiO₂/largely crystalline HfO₂ with an oxide layer of 75% Po and 25% In", "family": "dipole layers between amorphous silica and largely crystalline hafnia", "design": {"dopant": "Po", "codopant": "In", "share": 25}, "added_cations_1e14_per_cm2": {"In": 1.81, "Po": 5.44}, "method": "Learned potentials made this structure. NEP89 quenched the two films, and PET-MAD relaxed them, and then, with every mass set to 25 u, melted the middle of the stack at 5000 K, held it at 3200 K for 4.5 ps, cooled it to 1400 K in 9 ps and then to 100 K, and relaxed it. r²SCAN at 500 eV (PAW, Γ point, dipole correction) then relaxed it for up to 12 steps, towards 0.12 eV/Å. Atoms tagged 0 stayed where the potentials put them, and those tagged 2 moved as one body. The undoped stacks' and crystalline oxides' values were calculated beforehand in the DFT code, with the same PAW files. A threshold shift is the vacuum step of a blank, which is the same stack with a layer of HfO₂, less this stack's.", "check_against_measurements": "This method missed its check: for six elements, differences between mean shifts were 0.32 V off, where 0.25 was allowed and predicting no change gives 0.44. That supports a large change's direction, and not its size. The other quantities are unchecked. No measured shift was compared for In. No measured shift was compared for Po.", "limits": "There is no silicon channel, gate metal or fixed charge, and the layer was put at the interface by hand. The potentials have no explicit long-range electrostatics. PET-MAD's energies favour large dipoles more than r²SCAN's do, so it probably exaggerates differences between layers. The slab's free faces can set its gap. The melt's height is fixed by an assumed volume for each oxide, which the added thickness mostly repeats.", "note": "This is one small glass. Its step scatters from glass to glass by 0.6 to 1.2 V, depending on the layer, so only the mean of many is a prediction. A state's shares are as the DFT code divides it among the atoms, and another division would give other shares.", "zero_of_the_shifts": "The blank only adds HfO₂ to HfO₂, which should shift nothing, yet its vacuum step lies 0.26 ± 0.05 V from that of the stack with no layer, for an unknown cause. So the zero of these shifts is unsure by about that much, and those from the blank were mostly more negative than the measured ones.", "threshold_shift_of_all_cells_V": {"mean": -0.716, "standard_error": 0.068, "cells": 125, "mean_from_the_stack_with_no_layer": -0.455}, "r2SCAN": {"vacuum_step_hafnia_less_silica_eV": -0.854, "slab_gap_eV": 3.548, "highest_filled_state_shares": {"O": 0.93, "Si": 0.0, "Hf": 0.04, "Po": 0.03, "In": 0.0}, "lowest_empty_state_shares": {"O": 0.49, "Si": 0.03, "Hf": 0.02, "Po": 0.46, "In": 0.0}, "threshold_shift_V": -0.836, "largest_force_left_eV_per_angstrom": 0.098, "dopants": {"In": {"effective_coordination_number": 5.46, "oxygen_bond_angstrom": 2.161, "share_of_its_oxygens_on_Si": 0.1, "share_of_its_oxygens_on_Hf": 0.6}, "Po": {"effective_coordination_number": 3.99, "oxygen_bond_angstrom": 2.105, "share_of_its_oxygens_on_Si": 0.27, "share_of_its_oxygens_on_Hf": 0.45}}, "Si_O_Si_bridges": 45, "oxygens_on_one_Si": 6, "O_O_bonds": 0}, "structure_from_the_learned_potentials": {"cell_angstrom": [10.5, 10.5, 29.0], "elements": "O O O O O O O O O Si O O Si Si O Si Si Si O O O O O O O Si O O O O O Si O O O O O O O O O O Si Si Si O Si O O O Si O O O Si Si O O Si Si Si O Si O Si Si O O Si O Si Si O Hf O O O O O O O Hf Hf O O O Hf Hf O Hf O O O Hf Hf O Hf O O O Hf O O O O O O Hf O O O O Hf O O Hf O Hf Hf O O O O Hf O Hf O O O O O Hf O Hf Hf O Hf Hf O Hf O Hf O O Po O O O Po O O Po O Po In O O O In Po O O O O O O Po", "tags": "10010001001010111010110111011000110111100011001000000010111011111011000022212112122111212112221111111212121121222111112212211211122222122122212211111111111111111111111", "positions_angstrom": [[1.961, 1.859, 10.079], [7.977, 2.748, 6.668], [0.426, 9.484, 7.251], [3.302, 10.485, 12.174], [2.584, 2.646, 5.541], [4.185, 0.449, 6.002], [9.515, 9.741, 5.064], [1.611, 5.767, 9.647], [2.039, 4.202, 7.567], [7.746, 1.691, 7.864], [3.134, 8.74, 15.371], [6.371, 1.012, 7.407], [2.807, 0.881, 9.141], [0.568, 9.525, 5.624], [8.376, 5.552, 12.672], [5.298, 5.116, 9.548], [1.143, 5.212, 11.067], [9.56, 9.828, 8.039], [7.884, 0.049, 11.086], [1.297, 8.131, 5.127], [8.571, 5.943, 9.995], [4.434, 1.06, 9.252], [8.597, 4.931, 5.427], [8.457, 7.965, 11.53], [7.559, 2.143, 9.416], [0.723, 2.238, 11.016], [0.085, 3.268, 6.039], [4.235, 7.846, 12.355], [5.672, 6.288, 10.695], [8.351, 9.051, 7.283], [9.152, 0.88, 7.868], [5.559, 10.349, 6.66], [6.258, 6.122, 16.178], [0.128, 6.316, 11.645], [2.138, 6.81, 7.303], [2.921, 9.745, 9.369], [9.672, 9.343, 9.58], [3.75, 2.613, 12.603], [9.845, 1.55, 10.614], [9.245, 4.48, 8.011], [2.243, 1.184, 7.693], [7.773, 6.522, 7.378], [9.004, 6.444, 11.468], [4.587, 9.458, 12.203], [9.147, 3.828, 6.502], [1.614, 5.299, 5.244], [3.9, 4.073, 11.935], [8.038, 7.598, 5.041], [1.598, 0.23, 5.291], [6.657, 4.666, 8.638], [1.607, 3.85, 6.049], [4.051, 5.562, 8.561], [10.165, 6.702, 6.407], [6.602, 9.758, 5.52], [8.225, 1.613, 10.787], [1.216, 6.734, 5.968], [1.247, 1.782, 12.482], [2.454, 4.831, 11.921], [4.581, 9.896, 9.305], [2.69, 1.112, 6.124], [5.269, 6.576, 12.288], [0.012, 7.691, 14.536], [9.063, 9.408, 11.098], [5.261, 9.457, 10.693], [2.776, 1.334, 12.922], [8.066, 5.465, 8.558], [4.631, 3.936, 10.481], [10.17, 9.729, 12.23], [8.619, 6.443, 6.005], [5.19, 9.317, 7.892], [2.451, 5.576, 8.315], [8.099, 9.102, 5.671], [5.619, 3.907, 22.141], [4.15, 7.408, 23.529], [2.854, 2.161, 23.904], [4.363, 5.688, 19.906], [5.296, 9.157, 23.954], [6.988, 5.649, 20.242], [7.013, 2.137, 20.243], [8.149, 3.909, 21.951], [3.305, 6.041, 15.642], [6.736, 5.657, 22.432], [1.485, 2.16, 22.429], [9.535, 2.167, 20.147], [1.851, 7.432, 18.204], [2.659, 1.126, 14.487], [1.487, 9.159, 22.426], [0.447, 5.66, 18.616], [0.048, 2.157, 23.955], [3.327, 0.44, 19.904], [6.254, 7.034, 13.542], [2.855, 9.162, 23.901], [2.853, 5.664, 23.902], [4.15, 0.407, 23.531], [8.378, 3.864, 19.817], [6.96, 3.911, 18.309], [3.268, 3.974, 19.853], [5.909, 9.272, 16.363], [9.888, 3.861, 18.338], [4.385, 4.148, 17.821], [5.834, 9.182, 18.572], [2.9, 7.409, 21.944], [1.748, 9.034, 20.308], [5.294, 5.657, 23.954], [1.419, 2.012, 16.713], [8.104, 5.66, 23.908], [4.364, 2.288, 19.812], [5.868, 2.075, 18.307], [0.369, 3.91, 22.142], [7.001, 9.198, 20.293], [0.37, 7.41, 22.141], [0.048, 9.159, 23.954], [9.4, 7.409, 23.534], [9.908, 0.437, 18.368], [9.862, 7.402, 18.27], [5.884, 5.717, 18.433], [9.498, 5.641, 20.075], [0.478, 9.156, 18.668], [4.148, 3.907, 23.532], [8.15, 0.409, 21.95], [7.077, 7.441, 18.386], [8.106, 2.161, 23.909], [8.151, 7.408, 21.95], [0.526, 2.136, 18.633], [1.767, 5.694, 20.252], [6.737, 2.159, 22.434], [4.585, 0.352, 18.295], [0.914, 9.515, 16.506], [4.586, 7.472, 18.064], [2.899, 0.41, 21.945], [5.622, 0.409, 22.142], [9.402, 0.408, 23.533], [0.371, 0.409, 22.138], [1.485, 5.661, 22.428], [3.177, 7.426, 19.748], [5.296, 2.158, 23.959], [6.738, 9.159, 22.431], [8.434, 0.447, 19.848], [5.624, 7.408, 22.141], [9.4, 3.908, 23.536], [8.105, 9.162, 23.907], [8.431, 7.403, 19.845], [2.897, 3.909, 21.947], [0.047, 5.659, 23.956], [8.995, 3.174, 13.595], [5.551, 9.94, 13.394], [8.19, 9.156, 14.805], [9.515, 9.15, 20.101], [6.598, 0.262, 15.086], [7.746, 4.192, 14.838], [4.757, 5.124, 12.827], [10.087, 9.664, 14.344], [5.73, 1.786, 16.311], [7.784, 6.302, 14.731], [1.59, 7.382, 15.88], [1.816, 2.211, 20.268], [0.945, 5.407, 16.498], [4.322, 9.108, 20.046], [4.774, 7.563, 15.798], [2.708, 4.183, 16.37], [7.122, 0.41, 18.297], [7.795, 2.617, 11.993], [1.923, 4.005, 18.342], [1.921, 0.278, 18.533], [0.33, 3.807, 10.976], [8.708, 1.439, 14.505], [2.636, 0.242, 16.37]]}, "structure_after_r2SCAN": {"cell_angstrom": [10.5, 10.5, 29.0], "elements": "O O O O O O O O O Si O O Si Si O Si Si Si O O O O O O O Si O O O O O Si O O O O O O O O O O Si Si Si O Si O O O Si O O O Si Si O O Si Si Si O Si O Si Si O O Si O Si Si O Hf O O O O O O O Hf Hf O O O Hf Hf O Hf O O O Hf Hf O Hf O O O Hf O O O O O O Hf O O O O Hf O O Hf O Hf Hf O O O O Hf O Hf O O O O O Hf O Hf Hf O Hf Hf O Hf O Hf O O Po O O O Po O O Po O Po In O O O In Po O O O O O O Po", "tags": "10010001001010111010110111011000110111100011001000000010111011111011000022212112122111212112221111111212121121222111112212211211122222122122212211111111111111111111111", "positions_angstrom": [[1.823, 1.642, 10.09], [7.977, 2.748, 6.668], [0.426, 9.484, 7.251], [3.157, 10.298, 12.096], [2.584, 2.646, 5.541], [4.185, 0.449, 6.002], [9.515, 9.741, 5.064], [1.6, 5.744, 9.642], [2.039, 4.202, 7.567], [7.746, 1.691, 7.864], [3.091, 8.59, 15.123], [6.371, 1.012, 7.407], [2.736, 0.76, 9.132], [0.568, 9.525, 5.624], [8.351, 5.497, 12.639], [5.297, 5.084, 9.513], [1.155, 5.13, 11.045], [9.56, 9.828, 8.039], [7.804, -0.032, 11.055], [1.297, 8.131, 5.127], [8.592, 5.926, 9.985], [4.354, 0.952, 9.332], [8.597, 4.931, 5.427], [8.486, 7.917, 11.532], [7.54, 2.122, 9.423], [0.674, 2.141, 11.069], [0.085, 3.268, 6.039], [4.124, 7.652, 12.328], [5.673, 6.216, 10.679], [8.351, 9.051, 7.283], [9.152, 0.88, 7.868], [5.559, 10.349, 6.66], [6.196, 5.919, 15.991], [0.137, 6.211, 11.659], [2.138, 6.81, 7.303], [2.853, 9.618, 9.26], [9.664, 9.335, 9.572], [3.785, 2.438, 12.358], [9.743, 1.523, 10.768], [9.245, 4.48, 8.011], [2.243, 1.184, 7.693], [7.773, 6.522, 7.378], [9.019, 6.393, 11.469], [4.446, 9.268, 12.149], [9.147, 3.828, 6.502], [1.614, 5.299, 5.244], [3.926, 3.943, 11.824], [8.038, 7.598, 5.041], [1.598, 0.23, 5.291], [6.657, 4.666, 8.638], [1.607, 3.85, 6.049], [4.051, 5.562, 8.561], [10.165, 6.702, 6.407], [6.602, 9.758, 5.52], [8.117, 1.552, 10.819], [1.216, 6.734, 5.968], [1.256, 1.724, 12.534], [2.488, 4.722, 11.859], [4.509, 9.794, 9.29], [2.69, 1.112, 6.124], [5.232, 6.439, 12.258], [-0.0, 7.554, 14.314], [9.037, 9.374, 11.081], [5.145, 9.254, 10.654], [2.81, 1.219, 12.83], [8.066, 5.465, 8.558], [4.638, 3.858, 10.368], [10.134, 9.735, 12.198], [8.619, 6.443, 6.005], [5.19, 9.317, 7.892], [2.451, 5.576, 8.315], [8.099, 9.102, 5.671], [5.634, 3.718, 21.864], [4.164, 7.218, 23.251], [2.868, 1.971, 23.626], [4.351, 5.498, 19.642], [5.31, 8.968, 23.677], [6.996, 5.465, 19.956], [7.015, 1.942, 19.951], [8.163, 3.72, 21.674], [3.284, 5.845, 15.379], [6.75, 5.468, 22.155], [1.5, 1.971, 22.151], [9.534, 1.978, 19.859], [1.834, 7.224, 17.932], [2.973, 1.099, 14.397], [1.501, 8.97, 22.149], [0.427, 5.456, 18.345], [0.062, 1.968, 23.678], [3.309, 0.272, 19.642], [6.205, 6.936, 13.498], [2.869, 8.973, 23.624], [2.867, 5.474, 23.625], [4.164, 0.218, 23.254], [8.364, 3.678, 19.536], [6.912, 3.723, 18.044], [3.234, 3.794, 19.582], [5.862, 9.082, 16.128], [9.841, 3.67, 18.039], [4.314, 3.988, 17.531], [5.813, 8.992, 18.313], [2.914, 7.22, 21.667], [1.75, 8.832, 20.027], [5.309, 5.467, 23.677], [1.38, 1.785, 16.422], [8.118, 5.471, 23.63], [4.354, 2.115, 19.524], [5.849, 1.896, 18.042], [0.384, 3.721, 21.865], [7.005, 9.016, 20.008], [0.385, 7.22, 21.864], [0.062, 8.97, 23.677], [9.415, 7.22, 23.257], [9.875, 0.236, 18.078], [9.834, 7.202, 17.988], [5.853, 5.533, 18.174], [9.501, 5.445, 19.8], [0.454, 8.956, 18.418], [4.163, 3.717, 23.255], [8.164, 0.22, 21.672], [7.053, 7.261, 18.115], [8.12, 1.972, 23.632], [8.165, 7.219, 21.672], [0.499, 1.945, 18.357], [1.767, 5.494, 19.965], [6.751, 1.97, 22.157], [4.525, 0.17, 17.992], [0.88, 9.287, 16.292], [4.545, 7.297, 17.803], [2.914, 0.22, 21.668], [5.636, 0.22, 21.865], [9.416, 0.218, 23.255], [0.385, 0.22, 21.861], [1.499, 5.471, 22.151], [3.169, 7.242, 19.485], [5.31, 1.969, 23.681], [6.752, 8.969, 22.154], [8.418, 0.252, 19.567], [5.638, 7.219, 21.864], [9.414, 3.719, 23.258], [8.119, 8.972, 23.63], [8.418, 7.207, 19.572], [2.911, 3.72, 21.67], [0.061, 5.47, 23.679], [8.94, 3.035, 13.566], [5.414, 9.793, 13.304], [8.219, 9.026, 14.723], [9.509, 8.956, 19.835], [6.56, 0.087, 14.906], [7.768, 4.093, 14.786], [4.798, 4.947, 12.758], [10.104, 9.521, 14.289], [5.694, 1.614, 16.048], [7.757, 6.186, 14.663], [1.58, 7.187, 15.653], [1.814, 2.028, 19.989], [0.917, 5.204, 16.215], [4.313, 8.938, 19.775], [4.724, 7.384, 15.537], [2.688, 4.003, 16.106], [7.087, 0.219, 18.011], [7.638, 2.505, 12.055], [1.876, 3.779, 18.067], [1.884, 0.103, 18.292], [0.354, 3.722, 10.946], [8.666, 1.338, 14.496], [2.638, 0.06, 16.183]]}, "run_times": ["melt and quench of 2 cells with the learned potential PET-MAD, 64 runs (167 atoms): 2,156 to 4,934 s each on 4 vCPUs (AMD EPYC, Intel Xeon).", "r²SCAN relaxation, 125 runs (167 atoms): 555 to 2,486 s each on 16 vCPUs (AMD EPYC, Intel Xeon).", "HSE06 single point, 4 runs (167 atoms): 668 to 1,699 s each on 16 vCPUs (AMD EPYC, Intel Xeon)."]}